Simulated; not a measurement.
{"conductor": "Ru (hcp)", "grain_boundary": "asymmetric 22° boundary (10 -9 -1 7)/(5 -11 6 7)", "guest": "O", "series": ["One O atom in each repeat of the asymmetric 22° boundary (10 -9 -1 7)/(5 -11 6 7) of Ru (hcp)"], "method_of_the_energies": "Plane-wave PAW DFT in our DFT code, at 0 K, without vibrations or spin–orbit coupling. The periodic cell has 272 atoms, and two boundaries about 16 Å apart, which an inversion makes alike. r²SCAN relaxed its atoms (to 0.015 eV/Å, on a coarser mesh, and without the program's test for saddles) and its third vector. The energies are single points on a mesh of 18 k-points in the whole zone, in a single layer along the normal, with a Gaussian smearing of 0.15 eV extrapolated to none, and with the search for lower electronic states on. Those in PBEsol and RPBE are on r²SCAN's structures, scaled evenly to each method's own bulk volume. The plane waves fade out smoothly around 540 eV in r²SCAN, 510 eV in PBEsol and 510 eV in RPBE. The segregation energy is the cost of moving the guest to the boundary from the perfect crystal, so a negative one favours the boundary. In the perfect crystal the guest has the lowest of 3 forms that r²SCAN relaxed, in holes that a learned potential proposed or in an atom's place. That cell is fixed, and has 144 sites and 66 k-points. Any of the host's atoms that are gained or lost count at the bulk's energy. The clean boundary has the same cutoffs and k-points.", "method_of_the_resistance": "Landauer transmission at zero bias between two semi-infinite perfect crystals, from plane-wave PAW DFT in our DFT code, in r²SCAN, PBEsol and LAK (the meta-GGA of Lebeda, Aschebrock and Kümmel), all on one structure. The junction's potential comes from a slab of 400 atoms, with about 15 Å or more of each crystal, k-points that span 38 Å or more, a Gaussian smearing of 0.1 eV and no search for lower electronic states. Each crystal's potential comes from a bulk run of its own. The plane waves fade out smoothly around 540 eV in r²SCAN, 510 eV in PBEsol and 570 eV in LAK. The conductance per area, G, is averaged over the electrons' energies at 300 K, with the atoms at rest, and is summed over 50 inequivalent k-points in r²SCAN, on a fixed mesh of 12×8. With G₁ and G₂ the perfect crystals' ballistic conductances, the specific resistance is 1/G − (1/G₁ + 1/G₂)/2, a formula that takes the arriving electrons' directions to be randomised. 1 fΩ m² is 10⁻¹⁵ Ω m². The junction is one boundary of the periodic cell, cut midway to the next on each side, and not relaxed again. The program's second, refined self-consistent run was left out.", "structure_found_by": "The clean boundary is the lowest that r²SCAN relaxed after a search on learned potentials. The learned potential PET-MAD relaxed one O atom in each of 159 of the boundary's holes, which gave 136 unlike sites that lie within 4 Å of its plane and beside a disturbed atom. This series takes that potential's three lowest, and others spread evenly over its ranks. This one was number 100 from the lowest, and r²SCAN relaxed it, with no annealing. The guests repeat with the cell.", "tests": "For three lone O and C atoms at such boundaries in Ru and Cu, finer meshes at the boundary changed the segregation energy by at most 0.025 eV (2.5%). A finer sum over k-points, with 15 Å of each crystal in place of 11, changed the added resistance by at most 3% of itself. Thicker grains weren't tested with a guest. Without one, grains about 1.7 times as thick changed the resistance by 7% in MoSi2, by 4% in Cu and by under 2% in seven other conductors. On 15 ordered grain boundaries in 11 conductors, 25 Å of each crystal in the slab changed the resistance by at most 0.5%. As a second code, SIESTA with TBtrans repeated 21 of our smaller general boundaries and faults in PBEsol, on the same structures and by the same formula. Of those, 9 had guests, and all were drawn at random. Our DFT code's whole resistance differed from SIESTA's by a median 0.9%, and by at most 19%.", "lab_check": "We found no usable measurement of what a known amount of an impurity adds to a boundary's resistance. On elemental metals' clean boundaries this method missed its lab check, as in earlier studies, since real polycrystals resisted up to several times as much. These energies haven't been compared with measurements.", "geometry": {"chosen": "At random, from the boundaries with unlike planes on the two sides that fit a small periodic cell, are turned by over 15° and lie over 10° from a symmetric one. It stands for a general boundary, but isn't a draw from a real film's.", "lower grain": {"plane": "(10 -9 -1 7)", "along_x": "[-1 -4 5 -3]"}, "upper grain": {"plane": "(5 -11 6 7)", "along_x": "[-4 -1 5 -3]"}, "disorientation_deg": 22, "that_smallest_equivalent_rotation's_axis_from_the_boundary's_normal_deg": 68, "largest_strain_of_either_grain_in_the_plane_percent": 0.0, "r²SCAN_lattice_constants_A": [2.704, 2.704, 4.262]}, "guests_per_nm2": 0.84, "segregation_energy_eV": {"r²SCAN": -0.57, "PBEsol": -0.56, "RPBE": -0.51}, "resistance": {"r²SCAN": {"specific_resistance_fOhm_m2": 0.702, "conductance_per_fOhm_m2": 0.751, "perfect_crystal's_ballistic_conductance_per_fOhm_m2": {"lower grain": 1.57, "upper grain": 1.61}, "percent_of_channels_reflected": {"lower grain": 52.2, "upper grain": 53.3}, "percent_that_must_reflect_for_want_of_a_channel_at_the_same_wavevector_of_this_cell": {"lower grain": 2.0, "upper grain": 4.0}, "change_in_the_resistance_on_every_other_k_point_percent": -0.3}, "PBEsol": {"specific_resistance_fOhm_m2": 0.706, "conductance_per_fOhm_m2": 0.7469, "perfect_crystal's_ballistic_conductance_per_fOhm_m2": {"lower grain": 1.56, "upper grain": 1.6}, "percent_of_channels_reflected": {"lower grain": 52.2, "upper grain": 53.3}, "percent_that_must_reflect_for_want_of_a_channel_at_the_same_wavevector_of_this_cell": {"lower grain": 2.0, "upper grain": 5.0}, "change_in_the_resistance_on_every_other_k_point_percent": -0.2}, "LAK": {"specific_resistance_fOhm_m2": 0.707, "conductance_per_fOhm_m2": 0.7491, "perfect_crystal's_ballistic_conductance_per_fOhm_m2": {"lower grain": 1.57, "upper grain": 1.61}, "percent_of_channels_reflected": {"lower grain": 52.4, "upper grain": 53.5}, "percent_that_must_reflect_for_want_of_a_channel_at_the_same_wavevector_of_this_cell": {"lower grain": 2.0, "upper grain": 4.0}, "change_in_the_resistance_on_every_other_k_point_percent": -0.1}}, "its_range_across_methods_as_percent_of_their_mean": 0.7, "resistivity_that_one_such_boundary_across_a_line_every_10_nm_would_add_uOhm_cm": {"r²SCAN": 7.02, "PBEsol": 7.06, "LAK": 7.07}, "the_clean_boundary": {"r²SCAN_energy_J_m2": 2.03, "specific_resistance_fOhm_m2": {"r²SCAN": 0.662, "PBEsol": 0.668, "LAK": 0.664}}, "added_resistance": {"fOhm_m2": {"r²SCAN": 0.04, "PBEsol": 0.039, "LAK": 0.043}, "as_percent_of_the_clean": {"r²SCAN": 6.0, "PBEsol": 5.8, "LAK": 6.5}, "agreement": "Every method has the resistance rise.", "fOhm_m2_on_every_other_k_point": {"r²SCAN": 0.041, "PBEsol": 0.039, "LAK": 0.044}}, "the_boundary": {"about": "In r²SCAN, against the perfect crystal with as many atoms. An atom is disturbed if its dozen or so nearest neighbours lie, as a root mean square, over 0.26 Å from their places on either side. Those counts, the distances and the holes are of the host's atoms alone. A guest's neighbours reach to 1.25 times its shortest bond to another element, allowing for the atoms' sizes.", "guests": [{"height_over_the_boundary's_plane_A": -1.2, "neighbours_A": [["Ru", 1.92], ["Ru", 1.94], ["Ru", 1.95], ["Ru", 1.95]], "Voronoi_volume_A3": 10.0, "Bader_charge_e": -0.98}], "the_guest_in_the_bulk": {"sort": "an added atom", "neighbours_A": [["Ru", 1.88], ["Ru", 1.91], ["Ru", 1.91], ["Ru", 1.91]], "Voronoi_volume_A3": 9.9, "Bader_charge_e": -0.98}, "farthest_that_a_host_atom_moved_A": 0.43, "with_the_guests": {"repeat's_area_A2": 118.5, "excess_volume_A3_per_A2": 0.33, "disturbed_atoms_per_nm2": 34.6, "thickness_of_their_layer_A": 5.4, "change_in_pairs_within_3.24_A_per_nm2": {"Ru–Ru": -15.2}, "shortest_distances_A": {"Ru–Ru": {"here": 2.32, "in_the_bulk": 2.64}}, "roomiest_hole's_distance_to_its_atoms_A": {"here": 2.14, "in_the_bulk": 1.89}}, "clean": {"repeat's_area_A2": 118.5, "excess_volume_A3_per_A2": 0.27, "disturbed_atoms_per_nm2": 32.1, "thickness_of_their_layer_A": 5.0, "change_in_pairs_within_3.24_A_per_nm2": {"Ru–Ru": -13.5}, "shortest_distances_A": {"Ru–Ru": {"here": 2.38, "in_the_bulk": 2.64}}, "roomiest_hole's_distance_to_its_atoms_A": {"here": 2.12, "in_the_bulk": 1.89}}}, "structure": {"repeat_in_the_plane_A": [[8.3278, 0.0, 0.0], [3.4715, 14.2352, 0.0]], "lower_crystal": {"fills_the_heights_below_A": 0.0, "vectors_A": [[-8.3278, 0.0, 0.0], [-3.4715, -14.2352, 0.0], [-2.1951, 1.5626, 0.2277]], "atoms_A": [["Ru", 7.104, 7.653, -0.095], ["Ru", 6.452, 6.411, 2.144]]}, "atoms_between_A": [["Ru", 4.684, 6.59, 0.108], ["Ru", 4.91, 9.228, 0.168], ["Ru", 2.499, 8.15, 0.338], ["Ru", 2.724, 10.8, 0.402], ["Ru", 8.656, 9.712, 0.557], ["Ru", 8.856, 12.348, 0.585], ["Ru", 6.461, 11.288, 0.792], ["Ru", 6.649, 13.907, 0.838], ["Ru", 0.978, 1.243, 1.031], ["Ru", 4.235, 12.864, 1.049], ["Ru", 6.909, 0.15, 1.22], ["Ru", 7.126, 2.783, 1.245], ["Ru", 4.896, 4.337, 1.446], ["Ru", 4.727, 1.709, 1.463], ["Ru", 2.488, 3.281, 1.695], ["Ru", 2.74, 5.915, 1.737], ["Ru", 8.648, 4.844, 1.915], ["Ru", 8.85, 7.496, 1.961], ["Ru", 6.43, 6.404, 2.088], ["Ru", 6.681, 9.022, 2.165], ["Ru", 4.493, 10.653, 2.391], ["Ru", 4.268, 7.976, 2.396], ["Ru", 10.385, 9.561, 2.658], ["Ru", 10.611, 12.21, 2.704], ["Ru", 8.221, 11.051, 2.805], ["Ru", 8.437, 13.721, 2.852], ["Ru", 6.011, 12.686, 3.097], ["Ru", 2.713, 1.061, 3.117], ["Ru", 8.89, 2.61, 3.359], ["Ru", 0.322, 0.006, 3.362], ["Ru", 6.619, 4.168, 3.416], ["Ru", 6.476, 1.513, 3.514], ["Ru", 4.244, 3.092, 3.697], ["Ru", 4.526, 5.672, 3.739], ["Ru", 2.125, 4.621, 3.971], ["Ru", 2.158, 7.191, 3.98], ["Ru", 8.096, 6.226, 4.103], ["Ru", 8.394, 8.855, 4.359], ["Ru", 6.021, 7.741, 4.361], ["Ru", 6.292, 10.414, 4.385], ["Ru", 3.89, 9.653, 4.58], ["Ru", 4.022, 12.125, 4.791], ["Ru", 7.828, 12.422, 4.97], ["Ru", 9.955, 11.047, 5.018], ["Ru", 4.468, 0.871, 5.073], ["Ru", 10.196, 13.638, 5.167], ["Ru", 5.56, 14.096, 5.408], ["O", 2.75, 8.355, 5.424], ["Ru", 8.357, 4.038, 5.426], ["Ru", 2.241, 2.416, 5.438], ["Ru", 6.081, 2.924, 5.594], ["Ru", 4.016, 6.964, 5.914], ["Ru", 3.884, 4.36, 6.013], ["Ru", 6.299, 5.498, 6.168], ["Ru", 8.256, 1.392, 6.186], ["Ru", 9.341, 6.471, 6.327], ["Ru", 5.549, 9.061, 6.493], ["Ru", 5.928, 11.751, 6.588], ["Ru", 9.837, 9.105, 6.733], ["Ru", 3.472, 10.912, 7.056], ["Ru", 7.886, 13.531, 7.112], ["Ru", 7.591, 8.2, 7.197], ["Ru", 1.491, 4.175, 7.305], ["Ru", 4.046, 13.408, 7.413], ["Ru", 4.981, 1.8, 7.462], ["Ru", 8.157, 10.935, 7.673], ["Ru", 7.135, 3.471, 7.845], ["Ru", 2.493, 0.973, 7.888], ["Ru", 3.216, 5.888, 7.927], ["Ru", 3.734, 8.509, 8.17], ["Ru", 10.06, 12.65, 8.205], ["Ru", 7.768, 5.919, 8.337], ["Ru", 3.403, 3.364, 8.604], ["Ru", 7.25, 0.965, 8.655], ["Ru", 5.724, 10.234, 8.668], ["Ru", 9.684, 7.594, 8.825], ["Ru", 5.402, 5.107, 8.935], ["Ru", 6.331, 12.756, 8.984], ["Ru", 10.306, 10.168, 9.125], ["Ru", 0.923, 2.638, 9.266], ["Ru", 5.959, 7.668, 9.404], ["Ru", 4.869, 0.167, 9.5], ["Ru", 3.943, 11.853, 9.643], ["Ru", 1.558, 5.171, 9.757], ["Ru", 7.928, 9.339, 9.851], ["Ru", 5.574, 2.67, 9.919], ["Ru", 1.133, 0.164, 10.031], ["Ru", 3.566, 6.866, 10.221], ["Ru", 8.54, 11.871, 10.251], ["Ru", 7.517, 4.33, 10.413], ["Ru", 4.191, 9.384, 10.593], ["Ru", 3.132, 1.812, 10.624], ["Ru", 10.515, 13.559, 10.749], ["Ru", 8.141, 6.876, 10.802], ["Ru", 3.789, 4.341, 11.016], ["Ru", 6.159, 11.088, 11.068], ["Ru", 7.711, 1.83, 11.232], ["Ru", 10.118, 8.564, 11.289], ["Ru", 6.813, 13.599, 11.478], ["Ru", 5.745, 6.042, 11.493], ["Ru", 10.75, 11.094, 11.676], ["Ru", 1.366, 3.527, 11.739], ["Ru", 6.384, 8.569, 11.888], ["Ru", 5.313, 1.037, 11.987], ["Ru", 4.394, 12.774, 12.168], ["Ru", 2.018, 6.075, 12.195], ["Ru", 8.347, 10.271, 12.379], ["Ru", 5.967, 3.571, 12.404], ["Ru", 1.574, 1.043, 12.602], ["Ru", 3.991, 7.776, 12.683], ["Ru", 9.008, 12.791, 12.81], ["Ru", 7.936, 5.257, 12.896], ["Ru", 4.627, 10.306, 13.075], ["Ru", 3.555, 2.745, 13.104], ["Ru", 8.585, 7.797, 13.296], ["Ru", 7.506, 0.242, 13.319], ["Ru", 4.213, 5.278, 13.526], ["Ru", 6.598, 11.988, 13.562], ["Ru", 8.159, 2.766, 13.747], ["Ru", 10.552, 9.483, 13.783], ["Ru", 3.782, 0.272, 13.987], ["Ru", 6.183, 6.973, 14.003], ["Ru", 11.2, 12.002, 14.19], ["Ru", 1.803, 4.462, 14.251], ["Ru", 6.827, 9.504, 14.419], ["Ru", 5.753, 1.961, 14.479], ["Ru", 2.448, 7.002, 14.668], ["Ru", 4.844, 13.688, 14.693], ["Ru", 6.403, 4.49, 14.897], ["Ru", 8.796, 11.193, 14.911], ["Ru", 2.028, 1.979, 15.111], ["Ru", 4.42, 8.691, 15.153], ["Ru", 9.446, 13.715, 15.335], ["Ru", 8.371, 6.179, 15.382], ["Ru", 5.073, 11.217, 15.577], ["Ru", 3.999, 3.669, 15.614]], "upper_crystal": {"fills_the_heights_above_A": 15.702, "vectors_A": [[-8.3278, 0.0, 0.0], [-3.4715, -14.2352, 0.0], [-4.3766, -2.5046, 0.2277]], "atoms_A": [["Ru", 10.553, 9.477, 13.785], ["Ru", 9.023, 8.706, 15.797]]}}, "run_times": ["relaxations of the guest in the boundary's holes, on the learned potential PET-MAD (272 atoms): 1,185 s on 32 vCPUs (AMD EPYC).", "r²SCAN relaxation of the boundary with its guest, in our DFT code (272 atoms): 23 s on one H200.", "r²SCAN single points of the grains' perfect crystals, in our DFT code, 2 runs (2 atoms): 7 to 12 s each on one H200.", "r²SCAN relaxation of the clean boundary, in our DFT code (270 atoms): 11 s on one H200.", "relaxations of the guest in the perfect crystal's holes, on the learned potential PET-MAD (145 atoms): 95 s on 16 vCPUs (Intel Xeon).", "r²SCAN relaxation of the guest in the perfect crystal, in our DFT code, 3 runs (144 to 145 atoms): 184 to 344 s each on 16 vCPUs (AMD EPYC).", "r²SCAN single point of the perfect supercell, in our DFT code (144 atoms): 56 s on 16 vCPUs (AMD EPYC).", "r²SCAN single point of the guest in the perfect crystal, in our DFT code (145 atoms): 90 s on one H200.", "r²SCAN single point of the perfect supercell, in our DFT code (144 atoms): 72 s on one H200.", "PBEsol relaxation of the bulk, in our DFT code (2 atoms): 8 s on 16 vCPUs (AMD EPYC).", "PBEsol single point of the guest in the perfect crystal, in our DFT code (145 atoms): 56 s on one H200.", "PBEsol single point of the perfect supercell, in our DFT code (144 atoms): 40 s on one H200.", "RPBE relaxation of the bulk, in our DFT code (2 atoms): 9 s on 16 vCPUs (AMD EPYC).", "RPBE single point of the guest in the perfect crystal, in our DFT code (145 atoms): 57 s on one H200.", "RPBE single point of the perfect supercell, in our DFT code (144 atoms): 44 s on one H200.", "r²SCAN single point of the bicrystal with its guests, in our DFT code (272 atoms): 172 s on one H200.", "PBEsol single point of the bicrystal with its guests, in our DFT code (272 atoms): 94 s on one H200.", "PBEsol single points of the grains' perfect crystals, in our DFT code (2 atoms): 11 s on one H200.", "RPBE single point of the bicrystal with its guests, in our DFT code (272 atoms): 91 s on one H200.", "RPBE single points of the grains' perfect crystals, in our DFT code (2 atoms): 26 s on one H200.", "r²SCAN single point of the bicrystal, in our DFT code (270 atoms): 165 s on one H200.", "PBEsol single point of the bicrystal, in our DFT code (270 atoms): 92 s on one H200.", "RPBE single point of the bicrystal, in our DFT code (270 atoms): 92 s on one H200.", "r²SCAN transmission in our DFT code, 2 runs (399 to 400 atoms): 453 to 454 s each on one H200.", "PBEsol transmission in our DFT code, 2 runs (399 to 400 atoms): 405 to 408 s each on one H200.", "LAK transmission in our DFT code, 2 runs (399 to 400 atoms): 489 to 567 s each on one H200.", "r²SCAN relaxation of the boundary with its guests taken out again, in our DFT code (270 atoms): 20 s on one H200."]}